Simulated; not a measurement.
{"formula": "CsGeB3O7", "space_group": "Pna2_1", "property": "electronic permittivity and Born charges", "method": {"name": "HSE06 perturbation theory, with the ions held, on the structure from r²SCAN", "program": "dft", "known_error": "In our tests of HSE06 on 19 crystals without moments, the electronic permittivity was typically 2% from the measured one, and at worst 35% too low."}, "notes": ["The indices and the reflectance, at normal incidence, hold well below the gap and above the vibrations, and the polarisability is by Clausius and Mossotti's relation. A single permittivity is a mean over directions, and the single index and the reflectance follow from the mean electronic permittivity. The principal indices are listed lowest first, and the birefringence is their spread.", "Tensors have x along a and y in the plane of a and b, and a Born tensor is that of the atom at its site's listed position, with a row for each direction of the field. An element's sites are numbered in the structure's order.", "The structure's stability wasn't tested in HSE06.", "The remaining notes are on the crystal's structure and ground state.", "The gap in r²SCAN is typically 20 to 30% too narrow, by our tests."], "structure": {"cell": {"a": 9.58, "b": 9.855, "c": 7.018}, "sites": [["Cs", "4a", 0.0035, 0.1723, 0], ["Ge", "4a", 0.2275, 0.3891, 0.4876], ["B", "4a", 0.0411, 0.718, 0.9531], ["B", "4a", 0.1517, 0.5644, 0.1919], ["B", "4a", 0.1733, 0.509, 0.8612], ["O", "4a", 0.0744, 0.6741, 0.1477], ["O", "4a", 0.0932, 0.6159, 0.8129], ["O", "4a", 0.1043, 0.8507, 0.9147], ["O", "4a", 0.1095, 0.2625, 0.4307], ["O", "4a", 0.1856, 0.5459, 0.3802], ["O", "4a", 0.1997, 0.4767, 0.0523], ["O", "4a", 0.2356, 0.4222, 0.7346]], "relaxed_in": "r²SCAN", "starting_structure": "a measured one from the Crystallography Open Database"}, "values": {"electronic_permittivity": 2.46, "refractive_index": 1.57, "principal_refractive_indices": [1.548, 1.564, 1.591], "birefringence": 0.043, "reflectance_below_the_gap": 0.049, "electronic_polarisability_Å3_per_formula_unit": 12.9, "electronic_permittivity_tensor": [[2.4, 0, 0], [0, 2.45, 0], [0, 0, 2.53]], "born_charges_e": [{"site": "Cs", "mean": 1.36, "tensor": [[1.28, -0.06, 0], [-0.02, 1.33, 0.01], [0.01, -0.01, 1.46]]}, {"site": "Ge", "mean": 3.27, "tensor": [[3.34, 0.05, -0.06], [-0.47, 3.07, 0.21], [0.1, -0.24, 3.39]]}, {"site": "B1", "mean": 2.47, "tensor": [[2.75, 0.28, 0.07], [0.27, 2.56, -0.17], [0.01, 0.02, 2.1]]}, {"site": "B2", "mean": 2.09, "tensor": [[1.28, -0.57, 0.28], [-0.79, 1.93, -0.47], [0.2, 0.06, 3.06]]}, {"site": "B3", "mean": 2.13, "tensor": [[1.39, -0.76, -0.05], [-0.94, 2.15, 0.28], [-0.36, 0.6, 2.87]]}, {"site": "O1", "mean": -1.58, "tensor": [[-1.21, 0.37, -0.25], [0.47, -1.68, 0.46], [-0.27, 0.37, -1.85]]}, {"site": "O2", "mean": -1.55, "tensor": [[-1.31, 0.54, 0], [0.65, -1.94, -0.17], [0.13, -0.35, -1.41]]}, {"site": "O3", "mean": -1.69, "tensor": [[-1.85, -0.67, -0.13], [-0.73, -2.06, 0.08], [-0.12, 0.08, -1.17]]}, {"site": "O4", "mean": -1.63, "tensor": [[-2.51, -0.18, -0.02], [-0.18, -1.27, -0.14], [-0.05, -0.06, -1.11]]}, {"site": "O5", "mean": -1.65, "tensor": [[-1.11, 0.1, -0.38], [0.27, -1.51, 0.69], [-0.4, 0.55, -2.33]]}, {"site": "O6", "mean": -1.51, "tensor": [[-0.83, 0.28, 0.04], [0.35, -1.14, -0.18], [0.1, -0.34, -2.55]]}, {"site": "O7", "mean": -1.7, "tensor": [[-1.2, 0.27, 0.27], [0.45, -1.46, -0.78], [0.44, -0.85, -2.46]]}]}, "ground_state": {"method": "r²SCAN", "program": "dft", "energy_above_hull_meV_per_atom": 0, "magnetic_order": "none"}, "run_times": {"this_property": ["HSE06 single point (48 atoms, 4 k-points): 12 s on 16 vCPUs (AMD EPYC).", "HSE06 DFPT permittivity and Born charges with their ground state (48 atoms, 4 k-points, further k-points of its own for the field's response): 79 s on 16 vCPUs (Intel Xeon).", "Together these used 24 vCPU-minutes."]}}